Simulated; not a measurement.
{"formula": "CaV2O6", "space_group": "C2/m", "property": "relaxed structure and ground state", "method": {"name": "RPBE", "program": "dft", "in_general": "The crystal is relaxed with density functional theory in a plane-wave PAW code, using RPBE, a GGA functional, with spin. DFT starts from a learned potential's guess (PET-MAD or PET-OMat) where that lies near the starting structure, and from the starting structure too where the guess goes far. A few collinear magnetic orders are tried wherever a moment survives, and the relaxation keeps the starting symmetry unless such an order lowers it. All this is at 0 K, for perfectly ordered crystals, without zero-point energy, spin–orbit coupling, a Hubbard U or long-range dispersion forces."}, "structure": {"cell": {"a": 11.043, "b": 3.687, "c": 7.31, "beta": 100.03}, "sites": [["Ca", "2a", 0, 0, 0], ["V", "4i", 0.257, 0, 0.6776], ["O", "4i", 0.1351, 0, 0.7776], ["O", "4i", 0.2355, 0, 0.3976], ["O", "4i", 0.3855, 0, 0.8436]], "relaxed_in": "RPBE", "starting_structure": "a calculated one from the Materials Project", "before_relaxation": {"space_group": "C2/m", "cell": {"a": 10.053, "b": 3.643, "c": 7.138, "beta": 104.05}, "sites": [["Ca", "2a", 0, 0, 0], ["V", "4i", 0.2327, 0, 0.6695], ["O", "4i", 0.0832, 0, 0.723], ["O", "4i", 0.2498, 0, 0.3978], ["O", "4i", 0.3567, 0, 0.8769]]}}, "values": {"volume_Å3_per_atom": 16.28, "density_g_per_cm3": 2.7, "formation_energy_eV_per_atom": -2.516, "band_gap_eV": 2.72, "least_direct_gap_eV": 2.81, "magnetic_order": "none"}, "notes_on_the_results": {"notes": ["Relaxed CaV₂O₆: space group C2/m, 9 atoms in the primitive cell, 16.28 Å³ per atom, 2.70 g/cm³", "Neighbours: Ca has 6 O (2 at 2.39 and 4 at 2.41 Å) [CaO₆ octahedron, angles 80 to 100°]. V has 5 O (2 at 1.64 to 1.70 and 3 at 1.93 to 2.02 Å, the nearest two 109° apart). O1 has 1 V at 1.64 Å and 1 Ca at 2.39 Å. O2 has 3 V (2 at 1.93 and 1 at 2.02 Å). O3 has 1 V at 1.70 Å and 2 Ca at 2.41 Å. The shortest V–V distance is 3.17 Å, Ca–Ca 3.69 Å and Ca–V 3.73 Å.", "DFT ends in this structure both from the starting structure and from a learned potential's guess.", "Formation energy: −2.516 eV per atom, from fcc Ca (space group Fm-3m), bcc V (space group Im-3m) and O₂ molecules.", "Magnetism: no moments survive from a start with parallel spins.", "Band gap (RPBE): 2.72 eV, indirect, from the zone-boundary point k = (0, 0, 0.5) to a point near k = (0.7, 0.44, −0.13). The least direct gap is 2.81 eV, at a point near k = (0.14, 0.52, 0.05). Here k is in the reciprocal axes of the conventional cell."]}, "run_times": {"this_calculation": ["RPBE single point, 3 runs (9 atoms): from 5 s (80 k-points, spin-polarised) to 14 s (288 k-points) on 4 vCPUs, summing to 24 s.", "RPBE relaxation, 3 runs (9 atoms): from 8 s (48 k-points, 2 steps) to 12 s (80 k-points, 8 steps) on 4 vCPUs, summing to 30 s.", "RPBE single point with band energies, 3 runs (9 atoms, 72 k-points): from 5 s (bands at 49 k-points) to 20 s (bands at 114 k-points) on 4 vCPUs, summing to 34 s.", "Together these used 5.9 vCPU-minutes."]}}